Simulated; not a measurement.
{"formula": "KTa2Te4", "space_group": "C2/m", "property": "electric field gradients and quadrupole couplings", "method": {"name": "r²SCAN+rVV10", "program": "dft", "known_error": "In our tests on 74 crystals, 83 quadrupole couplings of various elements lay typically 10% from the measured ones, and within 25% four times in five, though small ones can be far off."}, "notes": ["The gradients are for atoms at rest. Vzz is the tensor's principal value of largest size. A coupling is the size of eQVzz/h, for the isotope's tabulated quadrupole moment Q (Stone, IAEA, INDC(NDS)-0833, 2021). A site's number counts its element's sites in the structure's order.", "Spin–orbit coupling is left out, which can move the gradients at and beside Ta and Te. In our tests it moved some heavy elements' by next to nothing, and Bi's in Bi₂Se₃ by over half."], "caution": "Some of these results are doubtful; see the notes after them.", "values": {"sites": {"K": {"Vzz_1e21_V_per_m2": -2.36, "asymmetry": 0.12, "Vzz_axis": "at 34° to its shortest bond (to Te)", "isotope": "39K", "quadrupole_coupling_size_MHz": 3.45, "highest_NQR_line_MHz": 1.73}, "Ta": {"Vzz_1e21_V_per_m2": 12.6, "asymmetry": 0.72, "isotope": "181Ta", "quadrupole_coupling_size_MHz": 969, "highest_NQR_line_MHz": 196}, "Te1": {"Vzz_1e21_V_per_m2": 10.8, "asymmetry": 0.14}, "Te2": {"Vzz_1e21_V_per_m2": 19.8, "asymmetry": 0.94}}}, "structure": {"cell": {"a": 17.827, "b": 3.62, "c": 6.59, "beta": 103.93}, "sites": [["K", "2a", 0, 0, 0], ["Ta", "4i", 0.254, 0, 0.3195], ["Te", "4i", 0.1291, 0, 0.5049], ["Te", "4i", 0.334, 0, 0.9846]], "relaxed_in": "r²SCAN+rVV10", "starting_structure": "a calculated one from the Alexandria database"}, "ground_state": {"method": "r²SCAN+rVV10", "program": "dft", "energy_above_hull_meV_per_atom": 5, "magnetic_order": "none"}, "notes_on_the_results": {"notes": ["At Ta, Te1 and Te2, a coarser mesh of k-points may change the gradient by up to a quarter, or by 0.04 × 10²¹ V/m² where it is small.", "Where the asymmetry is near 1, Vzz's sign and axis say little."]}, "run_times": {"this_property": ["r²SCAN+rVV10 single point with electric field gradients, 2 runs (7 atoms): 17 s (972 k-points) and 63 s (2,112 k-points) on 16 vCPUs (Intel Xeon)."]}}